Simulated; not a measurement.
{"formula": "Rb2FeF5", "space_group": "P4/mmm", "property": "relaxed structure and formation energy", "method": {"name": "r²SCAN+U (U = 2.5 eV on Fe)", "program": "dft", "known_error": "On oxides and halides with a U in our tests, it missed measured formation enthalpies by 0.03 eV per atom and volumes by 1% on average. Its competing phases and elements may have used any of our builds. Put on one zero, their energies agreed within 0.13 meV per atom in nine of ten, but about one magnetic run in fifty ended in another state."}, "notes": ["A learned potential took the relaxation's first steps, and DFT finished it. No distortion of lower symmetry was looked for, except any that an order of spins or orbitals brings, so the crystal may be unstable against one.", "The hull is built from a list of measured and predicted phases of these elements, in the same method. Most of those were relaxed by a learned potential and then loosely by DFT, which in a few left the potential's cell as it was.", "The energies of the metals with a U, and of O₂, F₂ and Cl₂, each have a shift that is fitted to measured formation enthalpies.", "In our tests on fluorides of Cr and Co, the method favoured the metal's higher valence by about 0.2 eV per metal atom, which bears on the energy above the hull.", "A label such as F1 counts that element's sites, in the structure's order.", "The formation energy is relative to bcc Rb, Fe's fitted energy and F₂'s fitted energy.", "Its gap is called direct or indirect in the zone of the magnetic cell, which is twice as large as the crystal's primitive cell and folds its bands.", "In our tests on five chlorides and bromides, the gap in r²SCAN with a U was up to 1.5 eV too narrow. We have tested no fluoride, whose gap may be several eV too narrow.", "r²SCAN+U can choose the wrong magnetic order, or give one to a crystal that really has none."], "structure": {"cell": {"a": 6.218, "c": 3.957}, "sites": [["Rb", "2e", 0, 0.5, 0.5], ["Fe", "1a", 0, 0, 0], ["F", "1b", 0, 0, 0.5], ["F", "4j", 0.2179, 0.2179, 0]], "relaxed_in": "r²SCAN+U (U = 2.5 eV on Fe)", "before_relaxation": {"source": "a calculated one from the Alexandria database", "space_group": "P4/mmm", "cell": {"a": 6.322, "c": 4.021}, "sites": [["Rb", "2e", 0, 0.5, 0.5], ["Fe", "1a", 0, 0, 0], ["F", "1b", 0, 0, 0.5], ["F", "4j", 0.2167, 0.2167, 0]]}}, "values": {"formation_energy_eV_per_atom": -2.899, "energy_above_hull_meV_per_atom": 18, "band_gap_eV": 3.54, "gap_is_direct": true, "least_direct_gap_eV": 3.54, "density_g_per_cm3": 3.49, "volume_Å3_per_atom": 19.12, "magnetic_order": "antiferromagnetic", "kind_of_order_is_decided_in_this_method": true, "net_moment_μB_per_formula_unit": 0.0, "dimensions_of_bonding": 3, "is_polar": false, "nearest_neighbours_Å": {"Fe–F": 1.92, "Rb–F": 2.97}, "neighbours": {"Rb": "10 F (8 at 2.97 and 2 at 3.11 Å)", "Fe": "6 F (4 at 1.92 and 2 at 1.98 Å) [FeF₆ octahedron]", "F1": "2 Fe at 1.98 Å (180° apart) and 4 Rb at 3.11 Å", "F2": "1 Fe at 1.92 Å and 4 Rb at 2.97 Å"}, "shortest_distances_of_other_pairs_Å": {"Rb–Fe": 3.69, "Rb–Rb": 3.96, "Fe–Fe": 3.96}, "lowest_mixture_of_other_formulas": [{"formula": "Rb3Fe2F9", "space_group": "P6_3/mmc", "share_of_atoms": 0.583, "formation_energy_eV_per_atom": -2.874, "structure_is_by_analogy": true}, {"formula": "Rb3FeF6", "space_group": "P2_1/c", "share_of_atoms": 0.417, "formation_energy_eV_per_atom": -2.923, "structure_is_by_analogy": true}], "energy_above_that_mixture_meV_per_atom": -5}, "measured": ["Measured on Rb2FeF5 (Pnma): volume 16.48 Å³/atom (diffraction)."], "notes_on_the_results": {"notes": ["Through its 6 F, Fe shares corners with 2 Fe (Fe–F–Fe 180°). That count leaves out Rb.", "The crystal lies 18 meV per atom above another structure of this formula, a measured one (COD 7222978) in space group Pnma. That structure has a formation energy of −2.917 eV per atom and 16.4 Å³ per atom, and is listed with 32 atoms in its primitive cell. On its own mesh of k-points, that structure's gap is 3.9 eV in r²SCAN+U (a full calculation may find another magnetic order, and a gap that differs by about 1 eV).", "The relaxed crystal is itself among the listed phases, one built by analogy with a form of Rb₂MnF₅.", "Occupations of the d shells' natural orbitals, out of 1 for each spin, with U = 2.5 eV on Fe: Fe, majority 1.00 × 2, 0.99 × 3 and minority 0.23, 0.19, 0.09, 0.08 × 2."]}, "run_times": {"relaxation_and_ground_state": ["The learned potential PET-OMat, first guess at the structure, which DFT may not use (8 atoms): 10 s on 4 vCPUs (AMD EPYC).", "r²SCAN+U single point, 13 runs: from 6 s (8 atoms, 48 k-points, light settings) to 18 s (16 atoms, 5×5×5 k-mesh, spin-polarised) on 4 vCPUs (Intel Xeon), summing to 2.1 min.", "r²SCAN+U relaxation (8 atoms, 54 k-points, spin-polarised, 6 steps): 16 s on 4 vCPUs (Intel Xeon).", "r²SCAN+U relaxation (16 atoms, 5×5×5 k-mesh, spin-polarised, 5 steps): 12 s on 16 vCPUs (Intel Xeon).", "r²SCAN+U single point (8 atoms, 72 k-points, spin-polarised): 14 s on 4 vCPUs (Intel Xeon).", "r²SCAN+U single point with band energies, 2 runs (16 atoms, 5×5×5 k-mesh, spin-polarised): 8 s (bands at 38 k-points) and 26 s (bands at 41 k-points) on 16 vCPUs.", "Together these used 23 vCPU-minutes."]}}